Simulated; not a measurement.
{"fragment": "CHCCCHCHC", "formula": "C6H3", "face": "Ir(211)", "about": "Part of a network of reactions for the thermal atomic layer deposition of Ir on itself. The slab was cut from the crystal at rev-vdW-DF2's lattice (a = 3.859 Å), and is 8.5 Å thick, with its lowest 50% of atoms held. It has (111) terraces three atoms wide, between (100) steps. In rev-vdW-DF2's tests of this slab with Cl, CO and an adatom, a finer k-mesh than the energies' moved an energy of adsorption by up to 0.008 eV (0.4%), a wider cell (where the site was the same) by 0.009 eV (0.5%), and more held layers by 0.02 eV (1.2%), where the percentages are of those energies' mean size.", "method": "Plane-wave PAW DFT. rev-vdW-DF2 made the structures and vibrations, from starts that learned potentials proposed, and r²SCAN+rVV10, optB88-vdW and RPBE are single points on those structures. optB88-vdW is close kin to rev-vdW-DF2, so their agreement shows little, and RPBE has no dispersion, so it binds large fragments too weakly. A star marks what is adsorbed. Each fragment is alone in its cell on a clean face, where a film that grows is crowded and rough. Energies are electronic, with no zero-point energy unless they say so. The slab is Ir72, with its lowest 36 atoms held, in a cell of 1.09 nm² by 25 Å, with a dipole correction. Its k-mesh is 2×2 shifted for structures and 3×3 shifted for energies, which are extrapolated from a Gaussian smearing of 0.2 eV. Each energy had a search for lower electronic states. rev-vdW-DF2's also tested for a magnet, and the other methods have spin only where it found one. Free molecules and solids were relaxed in rev-vdW-DF2 too, in cells and meshes of their own, and each method has one cutoff for them and the slab. Atoms count as bonded within 1.22 times the sum of their covalent radii plus 0.1 Å, and hollows of different stacking aren't told apart. Wavenumbers are with the slab held still, so by the reduced mass the stretch of a bond to one of its atoms is too low, by up to about half where that atom is much the lighter.", "search": "The learned potential PET-MAD relaxed 112 starts, which were made by docking it at random sites. It then tried 96 changes to the lowest. Another learned potential relaxed 144 more starts. DFT relaxed 5 of the proposed structures.", "known_errors": ["Against 9 binding energies of H, O and small molecules on Ru, Rh and Ir, derived from measurements, the mean absolute error was 0.33 eV (29% of the mean size) in rev-vdW-DF2, 0.49 (43%) in r²SCAN+rVV10, 0.33 (29%) in optB88-vdW and 0.29 (25%) in RPBE. In rev-vdW-DF2, all of them were too strong. RPBE's error is mostly that of NH₃ and two alkanes, which it binds too weakly or not at all. In rev-vdW-DF2, 7 differences between them of over 0.2 eV (0.61 on average) were 25% off, and 100% had the right sign. So rev-vdW-DF2 missed our pass mark (0.2 eV and 25%, with differences under 50% off and 85% right in sign). Trends between faces are barely tested. No measured case had a halogen, a precursor or a large ligand, or was on Mo or a compound.", "A random 75 early fragments were searched again, about three times as hard and from another seed. In rev-vdW-DF2 that found a state over 0.1 eV lower (3% of a mean formation energy) in 6 of them, by at most 0.8 eV. The larger ones among them had had about 50 to 65 starts on PET-MAD, where later ones have 112."], "first_starts_that_became_something_else_on_PET-MAD": {"cyclo[C(CCH)CCHCH]*": 2, "CHCCCCHC* + H*": 1, "cyclo[CCCHCCHCH]*": 1, "cyclo[C(CH)CCHCHC]*": 1, "others": 2}, "formation_energy_eV": {"reaction": "6 CH4(g) → CHCCCHCHC* + 10.5 H2(g)", "rev-vdW-DF2": 5.68, "r²SCAN+rVV10": 6.24, "optB88-vdW": 5.87, "RPBE": 7.71, "range": "2.03 eV, 32% of their mean size (0.56 eV without RPBE)", "signs": "agree"}, "in_rev-vdW-DF2": {"bonded": "C to 3 Ir; C to 1 Ir; C to 2 Ir (×2)", "bonds_to_the_slab_Å": {"C1–Ir(s)": [1.99, 1.99, 2.17], "C6–Ir(s)": [1.97], "C7–Ir(s)": [2.17, 2.17], "C8–Ir(s)": [2.06, 2.06]}, "own_bonds_Å": {"C1–C2": 1.42, "C2–H3": 1.09, "C2–C4": 1.39, "C4–H5": 1.09, "C4–C6": 1.4, "C6–C7": 1.41, "C7–C8": 1.44, "C8–H9": 1.1}, "bader_charge_e": -0.75, "bader_charges_e": {"C1": -0.4, "C2": 0.01, "H3": 0.07, "C4": 0.02, "H5": 0.05, "C6": -0.12, "C7": -0.17, "C8": -0.27, "H9": 0.06}, "work_function_eV": {"clean": 5.53, "with_it": 4.82}, "d_band_centre_of_the_bonded_atoms_when_clean_eV": -2.05, "largest_move_of_a_slab_atom_Å": 0.2, "wavenumbers_cm-1": "100 221 258 344 362 378 402 420 498 567 579 694 735 745 760 872 961 1055 1073 1134 1147 1319 1387 1461 2983 3072 3095", "poses_and_their_eV_above_it_on_the_structures_mesh": [["C to 3 Ir; C to 1 Ir; C to 2 Ir (×2)", 0.0], ["C to 3 Ir; C to 1 Ir (×2); C to 2 Ir (×2)", 0.08], ["C to 3 Ir; C to 1 Ir (×2); C to 2 Ir (×3)", 0.27]], "structure_Å": "C1 0.00 0.00 1.11; C2 -0.40 -0.49 2.38; H3 -0.02 -0.03 3.30; C4 -1.27 -1.56 2.35; H5 -1.67 -2.05 3.24; C6 -1.60 -1.96 1.05; C7 -2.42 -2.96 0.48; C8 -3.22 -3.94 1.17; H9 -3.24 -3.97 2.27; Ir(s) -0.88 -1.07 -0.56; Ir(s) -0.64 1.57 0.07; Ir(s) 1.66 -0.31 0.07; Ir(s) -3.38 -2.00 -1.21; Ir(s) -1.29 -3.71 -1.21; Ir(s) -4.94 -3.84 0.04; Ir(s) -2.77 -5.60 0.04"}, "run_times": ["a search for a fragment's poses with the learned potential PET-MAD (81 atoms): 569 s on 16 vCPUs (AMD EPYC).", "relaxations with a learned potential, and not DFT (81 atoms): 16 s on one shared H100.", "rev-vdW-DF2 relaxation of a slab, 6 runs (72 to 81 atoms): 37 to 351 s each on 16 vCPUs (AMD EPYC, Intel Xeon).", "rev-vdW-DF2 single point on a slab, with a search for lower electronic states, 4 runs (72 to 81 atoms): 23 to 314 s each on 16 vCPUs (AMD EPYC).", "r²SCAN+rVV10 single point on a slab, with a search for lower electronic states, 2 runs (72 to 81 atoms): 120 to 392 s each on 16 vCPUs (AMD EPYC).", "optB88-vdW single point on a slab, with a search for lower electronic states, 2 runs (72 to 81 atoms): 48 to 64 s each on 16 vCPUs (AMD EPYC).", "RPBE single point on a slab, with a search for lower electronic states, 2 runs (72 to 81 atoms): 37 to 107 s each on 16 vCPUs (AMD EPYC, Intel Xeon).", "rev-vdW-DF2 force constants of an adsorbate by finite differences in the DFT code, 2 runs (81 atoms): 766 to 2,209 s each on 16 vCPUs (Intel Xeon)."]}